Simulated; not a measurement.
{"formula": "Sr3Ag4Al2", "space_group": "C2/m", "property": "optical response and colour of a metal", "method": {"name": "r²SCAN", "program": "dft", "known_error": "In our tests on 21 metals, its reflectance near 633 nm missed the measured one by 4 percentage points in the median, but by 19 to 28 in copper, TiN and AuAl₂, and in an earlier test by 38 in VN."}, "notes": ["The spectrum is that of independent particles, without local fields or spin–orbit coupling. The free electrons' damping isn't calculated, but taken as 0.1 eV. The transitions between bands are smeared by 0.1 eV, and their lifetimes, which would smooth peaks and dips, are left out.", "A reflectance is a flat surface's at normal incidence, and the colour is that of its mirror reflection in daylight. They and ε are means over polarisations. The film is free-standing and has that mean ε, and the sunlight is AM1.5G. The sphere is far smaller than the wavelength, and a value for a range is a mean over photon energy. The dip is the lowest clear local minimum from 390 to 750 nm, and its place is only rough.", "r²SCAN puts the filled d bands of Ag too high, so any transitions from them begin too low, in a true metal by some tenths of an eV.", "The lowest plasmon is taken as the first energy at which ε₁ rises through zero with an ε₂ under 2, or under 5 if that zero is sharp. The strongest peak of energy loss can lie far higher. Over 8 eV ε₁ often grazes zero, so the plasmon can be many eV wide, and another zero could have counted. Its energy hasn't been tested against measurement."], "structure": {"cell": {"a": 11.6, "b": 4.727, "c": 9.18, "beta": 111.24}, "sites": [["Sr", "2a", 0, 0, 0], ["Sr", "4i", 0.3696, 0, 0.3069], ["Ag", "4i", 0.1084, 0, 0.4199], ["Ag", "4i", 0.2757, 0, 0.9237], ["Al", "4i", 0.3306, 0, 0.6611]], "relaxed_in": "r²SCAN", "starting_structure": "a calculated one from the Alexandria database"}, "values": {"unscreened_plasma_energy_of_free_electrons_eV": 3.19, "least_unscreened_plasma_energy_over_polarisations_eV": 2.43, "polarisation_of_plasmon_and_onset": "in the direction in which the crystal conducts best", "lowest_plasmon_eV": 8.53, "interband_onset_eV": null, "reflectance_percent": {"450 nm": 63, "550 nm": 65, "633 nm": 64, "650 nm": 64}, "permittivity_at_633_nm": {"ε1": -8.5, "ε2": 14}, "dip_in_reflectance": {"wavelength_nm": 600, "reflectance_percent": 62}, "interband_ε2": {"0.5 eV": 79, "0.75 eV": 55, "1 eV": 33, "1.25 eV": 24, "1.5 eV": 22, "2 eV": 14, "3 eV": 4.9, "5 eV": 3.7}, "plasmonic_quality_−ε1/ε2_at_633_nm": 0.6, "colour_CIELAB": {"L*": 84, "a*": -4, "b*": 1, "C*": 4}, "sunlight_absorbed_by_an_opaque_piece_percent": 34, "daylight_through_a_10_nm_film_percent": 32, "width_of_hyperbolic_range_eV": 0.0, "absorption_of_a_small_sphere_in_water_um2_per_um3": {"400 to 700 nm": 30, "700 to 1350 nm": 5.5}, "mean_interband_ε2_from_800_to_2500_nm": 39}, "ground_state": {"method": "r²SCAN", "program": "dft", "energy_above_hull_meV_per_atom": 36, "magnetic_order": "none"}, "notes_on_the_results": {"notes": ["The free electrons' plasma energy is 3.19 eV (3.9 along b, 3.1 along c and 2.4 perpendicular to the bc plane). The plasmon is given for light polarised in the direction in which the crystal conducts best. With the transitions between bands, the lowest plasmon lies at 8.53 eV, where that polarisation's ε₁ rises through zero and ε₂, with the free electrons' part, is 1.2.", "Up to 8 eV, the mean ε₂ of the transitions between bands has a local peak of 4.0 at 5.2 eV. For light polarised in the direction in which the crystal conducts best, the ε₂ of the transitions between bands is already over 1 at 0.3 eV, the lowest energy that is looked at, so no onset is given. A clear window, in which it stays under 1 just above the plasmon, is looked for only where the plasmon lies under 5 eV.", "At 633 nm, depending on the polarisation, the reflectance runs from 59 to 66%, a contrast of 7 points.", "Between 0.5 and 5 eV, a small sphere of it in water absorbs with its most prominent peak at 3.80 eV, where its cross-section for each volume is 93 μm² per μm³ and ε is −2.4 + 3.2i for the polarisation that absorbs most. The sphere's plasmon needs ε₁ near −3.5 and a small ε₂.", "From 4.62 eV to 5.18 eV, ε₁ is negative for one polarisation and positive for another, and that is the widest of several such stretches. But to count as hyperbolic it has to be larger in size than ε₂ in both, and no such range is 0.05 eV wide. Within that stretch it comes nearest at 4.88 eV, where ε is −0.45 + 3.6i along b and 0.65 + 3.3i at 9° from a."]}, "run_times": {"this_property": ["r²SCAN single point with independent-particle optics (9 atoms, 288 k-points, 144-point k-mesh for the optics, 137 bands, k·p interpolation between the k-points): 45 s on 16 vCPUs (AMD EPYC)."]}}